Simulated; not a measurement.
{"material": "amorphous Si₂N₂O", "defect": "Re in place of Si", "method": "These results are calculated by density functional theory, in the hybrid HSE06 unless a key names another functional. The film is modelled by 6 periodic cells, with no surface, which were chosen from 32 for a low energy, a wide gap and few dangling bonds. First the learned potential PET-MAD-S 1.6 quenched 1 from the melt at about 60 K/ps, with springs to keep hot anions from pairing; learned NEP potentials quenched 5 from the melt at about 4 K/ps and a chosen density, with springs against gas molecules, and the learned PET-MAD-S 1.6 annealed those. r²SCAN then aged each by keeping whichever of over 100 local disturbances lowered it, and r²SCAN+rVV10 relaxed it to zero stress. Plain r²SCAN then relaxed its atoms once more. Each site is a random Si atom of a cell. The film only relaxes about the defect, and isn't melted or annealed with it, so an impurity that was there during growth may be bonded otherwise. Our plane-wave PAW DFT code relaxed each charge at fixed volume and spin, first in r²SCAN (500 eV) from distorted starts and from the neighbouring charges' structures, and then in HSE06 (450 eV) from the best of those, at the k-point (¼, ¼, ¼), with Γ too for the band edges. Spin–orbit coupling and zero-point motion are left out. Charged cells have Kumagai and Oba's correction, and vertical levels that of Gake et al., both in our own code, with the film's dielectric constants from perturbation theory in r²SCAN, at Γ in one to three of its cells.", "known_error": "In our tests, mostly on vacancies, H and main-group guests in oxides and nitrides, a site's thermodynamic level in HSE06 moved by 0.05 eV in VASP at the same structures (root mean square), by 0.2 in a cell four times as large, and by 0.2 with 60% more starts, which moved a mean of six sites by 0.1. Most hardly moved, and a few by 1 eV or more. Those starts moved HSE06's vertical levels by 0.4 eV, and formation energies in both HSE06 and r²SCAN by 0.2, apart from two sites in Si₃N₄. Where we compared them, HSE06's gaps of such cells lay from about 1.5 eV under measured ones (SiO₂ and AlN) to about 1 over (Nb₂O₅), so whether a level near an edge is in a real film's gap isn't settled.", "check_against_measurements": "We found no measured level of an identified defect in an amorphous nitride. In HSE06, eleven vertical levels in amorphous oxides were 0.9 eV from measured absorption, photoemission and detrapping energies (root mean square), which misses our bar of 0.6, though an absorption also has the attraction that these leave out. The error in a change was 1.2 eV, against 2.1 for predicting none. HSE06's thermodynamic levels in two silicate glasses failed against redox potentials in melts: under 80% of pairs were in order, and changes were worse than predicting none. A melt compensates each charge and these cells don't, and the errors follow the defect's charge, by about 1 eV for each unit.", "definitions": "A level is the Fermi level at which two relaxed charges are equal in energy, whatever barrier lies between them. A vertical level keeps the atoms of its first charge, and has no attraction between electron and hole. Each method's edges are its own highest filled and lowest empty levels of the same cell with nothing added. They can be tail states, and they and the film's own traps can lie on the miscoordinated atoms that a fast quench leaves. U is the level at which a charge gains an electron less that at which it loses one. It is given only at sites where every carrier is on or beside the defect, and the spin on the Re changes in both steps with no bond between anions made or broken, so its mean needn't be the difference of the mean levels. A carrier counts as spread if under about half of it lies in a sphere of 15 atoms' volume. So small a cell can't hold a shallow, hydrogen-like state. A state with no unpaired electron is spin-restricted. Each method has its own state of each charge, which is the lowest that it found, except that one with a spread carrier has to be 0.7 eV lower to count, and one with a carrier trapped elsewhere 0.5 eV. Charges that weren't tried can be lower, as the film itself can trap further carriers. A bond is any contact within 0.45 Å of the covalent radii's sum that no third atom bridges at over 80°. Formation energies have the Fermi level at the method's own valence edge, and exchange atoms with hcp Re and Si. They leave out what the glass itself gained, where undoing the defect shows a gain. If the Re held all the change, its formal valence would be the charge plus 4. An atom's spin or share is that in its Voronoi cell.", "charges_tried": ["+2", "+1", "0", "−1"], "charges_left_out_as_too_large_for_the_cell": ["+3"], "site": "1 of 6", "place_angstrom": [10.28, 10.24, 7.7], "bonds_of_the_Si_that_was_there_in_r2scan": "O at 1.65, N at 1.74, N at 1.75, N at 1.77 Å", "the_host_cells_atoms_by_number_of_bonds_in_r2scan": {"N": {"3": 44}, "O": {"2": 22}, "Si": {"4": 44}}, "structure_before_relaxing_made_from_the_r2scan_host": {"lattice_angstrom": [[11.022, -0.137, 0.061], [-0.137, 10.921, 0.035], [0.061, 0.035, 10.791]], "positions_angstrom": {"N1": [3.45, 0.89, 3.95], "N2": [7.99, 3.3, 9.17], "N3": [1.53, 9.65, 4.34], "N4": [6.12, 5.06, 7.89], "N5": [3.49, 0.44, 9.02], "N6": [10.26, 2.83, 3.14], "N7": [5.55, 7.4, 6.23], "N8": [6.37, 1.04, 4.39], "N9": [5.03, 4.61, 10.49], "N10": [3.64, 9.05, 10.58], "N11": [4.93, 0.68, 6.58], "N12": [4.88, 2.7, 8.5], "N13": [4.54, 2.79, 2.05], "N14": [6.62, 2.12, 0.44], "N15": [1.38, 8.79, 1.58], "N16": [0.16, 9.2, 6.72], "N17": [6.08, 4.74, 2.17], "N18": [4.64, 6.94, 9.14], "N19": [0.5, 1.02, 10.42], "N20": [4.67, 9.4, 4.94], "N21": [1.73, 7.89, 9.53], "N22": [10.86, 1.03, 7.78], "N23": [0.22, 6.28, 5.93], "N24": [6.95, 2.76, 6.6], "N25": [2.53, 2.38, 7.16], "N26": [7.3, 9.43, 4.46], "N27": [10.36, 9.59, 9.31], "N28": [8.84, 5.11, 7.34], "N29": [10.56, 7.89, 3.03], "N30": [3.05, 0.75, 0.91], "N31": [2.53, 7.8, 6.18], "N32": [8.3, 6.75, 2.13], "N33": [10.37, 7.36, 0.24], "N34": [9.1, 0.98, 10.05], "N35": [9.21, 7.87, 5.26], "N36": [0.75, 1.43, 5.12], "N37": [8.6, 5.72, 10.04], "N38": [2.05, 6.96, 3.7], "N39": [0.64, 3.85, 7.04], "N40": [9.26, 0.19, 4.24], "N41": [9.79, 4.44, 0.94], "N42": [3.1, 6.57, 0.95], "N43": [4.09, 9.12, 7.78], "N44": [10.11, 7.2, 8.21], "O45": [8.88, 10.09, 6.84], "O46": [9.87, 9.85, 1.2], "O47": [10.54, 3.34, 9.5], "O48": [2.37, 10.61, 6.56], "O49": [6.84, 0.93, 8.58], "O50": [6.06, 7.17, 3.55], "O51": [3.49, 4.93, 3.18], "O52": [5.25, 3.57, 4.64], "O53": [3.29, 4.76, 8.22], "O54": [2.64, 5.07, 5.75], "O55": [0.96, 5.16, 2.22], "O56": [7.74, 3.3, 3.99], "O57": [2.48, 2.73, 9.91], "O58": [1.22, 2.88, 1.32], "O59": [0.76, 0.7, 2.84], "O60": [7.61, 0.08, 2.02], "O61": [5.17, 0.2, 2.26], "O62": [9.73, 3.52, 5.61], "O63": [5.55, 10.76, 10.72], "O64": [5.86, 6.99, 0.84], "O65": [9.43, 5.41, 3.97], "O66": [7.38, 7.38, 8.23], "Si67": [5.92, 6.76, 7.84], "Si68": [9.25, 3.81, 4.11], "Si69": [10.39, 4.69, 6.56], "Si70": [5.65, 3.52, 0.91], "Si71": [5.9, 1.73, 7.52], "Si72": [6.59, 2.67, 4.93], "Si73": [6.59, 6.4, 2.18], "Si74": [6.31, 0.56, 1.16], "Si75": [4.82, 4.06, 3.15], "Si76": [1.79, 0.45, 4.12], "Si77": [10.37, 7.54, 6.53], "Si78": [-0.01, 8.1, 9.4], "Si79": [3.89, 10.71, 10.58], "Si80": [7.62, 0.06, 3.66], "Si81": [3.29, 2.1, 8.67], "Si82": [8.79, 9.6, 5.28], "Si83": [3.92, 1.23, 2.32], "Si84": [9.26, 6.14, 0.75], "Si85": [4.81, 4.37, 8.78], "Si86": [4.87, 0.24, 4.88], "Si87": [9.22, 4.12, 10.12], "Si88": [6.03, 8.3, 4.73], "Si89": [10.08, 10.69, 10.61], "Si90": [1.87, 6.44, 5.35], "Si91": [4.15, 8.36, 6.25], "Si92": [1.65, 9.28, 5.99], "Si93": [9.28, 7.0, 3.66], "Si94": [0.86, 2.12, 6.69], "Si95": [7.5, 4.04, 7.65], "Si96": [10.61, 1.26, 3.86], "Si97": [2.34, 4.12, 7.06], "Si98": [3.67, 10.72, 7.55], "Si99": [4.69, 6.29, 10.82], "Si100": [10.53, 1.73, 9.34], "Si101": [10.69, 8.48, 1.47], "Si102": [2.33, 8.04, 0.41], "Si103": [8.66, 6.42, 8.5], "Si104": [7.6, 1.76, 9.76], "Si105": [0.05, 3.86, 1.82], "Si106": [1.23, 8.39, 3.25], "Si107": [1.76, 1.75, 0.3], "Si108": [2.42, 5.86, 2.42], "Si109": [3.47, 8.23, 9.07], "Re110": [10.28, 10.24, 7.7]}}, "gap_in_hse06_ev": 5.14, "gap_in_r2scan_ev": 4.16, "levels": [{"charges": "+2/+1", "above_valence_edge_in_hse06_ev": 0.28, "below_conduction_edge_in_hse06_ev": 4.85, "above_valence_edge_in_r2scan_ev": -0.14}, {"charges": "+1/0", "above_valence_edge_in_hse06_ev": 1.86, "below_conduction_edge_in_hse06_ev": 3.28, "above_valence_edge_in_r2scan_ev": 1.36}, {"charges": "0/−1", "above_valence_edge_in_hse06_ev": 3.63, "below_conduction_edge_in_hse06_ev": 1.5, "above_valence_edge_in_r2scan_ev": 3.04}], "vertical_levels": [{"from_charge": "+2", "to_charge": "+1", "above_valence_edge_in_hse06_ev": 1.12, "below_conduction_edge_in_hse06_ev": 4.01}, {"from_charge": "+1", "to_charge": "+2", "above_valence_edge_in_hse06_ev": -0.52, "below_conduction_edge_in_hse06_ev": 5.65, "notes_on_hse06": ["Here it lies within the valence band."]}, {"from_charge": "+1", "to_charge": "0", "above_valence_edge_in_hse06_ev": 2.51, "below_conduction_edge_in_hse06_ev": 2.63}, {"from_charge": "0", "to_charge": "+1", "above_valence_edge_in_hse06_ev": 1.21, "below_conduction_edge_in_hse06_ev": 3.92}, {"from_charge": "0", "to_charge": "−1", "above_valence_edge_in_hse06_ev": 4.31, "below_conduction_edge_in_hse06_ev": 0.82}, {"from_charge": "−1", "to_charge": "0", "above_valence_edge_in_hse06_ev": 2.88, "below_conduction_edge_in_hse06_ev": 2.25}], "u_by_charge_in_hse06_ev": {"+1": 1.58, "0": 1.77}, "states_in_hse06": [{"charge": "+2", "unpaired_electrons": 1, "carriers": "on or beside the defect", "lowest_of_the_charges_tried_at_fermi_levels": "below 0.28 eV", "formation_energy_in_r2scan_ev": 4.05, "correction_included_in_hse06_ev": 1.44, "bonds_of_the_added_Re": "N at 1.82, O at 1.84, N at 1.85, N at 1.86 Å", "atoms_with_most_spin": [{"atom": "Re110", "spin": 0.72}], "other_minima": [{"uncorrected_energy_over_this_in_hse06_ev": 0.61, "unpaired_electrons": 3, "carriers": "some trapped elsewhere in the film"}], "unpaired_electrons_tried_in_either_method": [1, 3], "starts": {"HSE06": 2, "r²SCAN": 15}, "largest_force_ev_per_angstrom": 0.01, "relaxed_positions_of_atoms_that_moved_over_0.15_angstrom": {"N27": [10.56, 9.57, 9.41], "N34": [9.13, 0.89, 9.89], "O45": [8.68, 10.06, 6.76], "Si78": [0.07, 7.95, 9.45]}}, {"charge": "+1", "unpaired_electrons": 2, "carriers": "on or beside the defect", "lowest_of_the_charges_tried_at_fermi_levels": "above 0.28 eV and below 1.86 eV", "formation_energy_in_r2scan_ev": 3.91, "correction_included_in_hse06_ev": 0.46, "bonds_of_the_added_Re": "O at 1.86, N at 1.87, N at 1.89, N at 1.98, N at 2.65 Å", "atoms_with_most_spin": [{"atom": "Re110", "spin": 1.45}, {"atom": "N16", "spin": 0.13, "from_the_added_atom_angstrom": 2.0, "bonds": "Si at 1.69, Si at 1.75, Re at 1.98 Å"}], "other_minima": [{"uncorrected_energy_over_this_in_hse06_ev": 0.24, "unpaired_electrons": 0}], "unpaired_electrons_tried_in_either_method": [0, 2], "starts": {"HSE06": 2, "r²SCAN": 10}, "largest_force_ev_per_angstrom": 0.019, "relaxed_positions_of_atoms_that_moved_over_0.15_angstrom": {"N16": [0.01, 9.25, 6.63], "N22": [10.96, 1.19, 7.81], "N27": [10.53, 9.54, 9.42], "N34": [9.14, 0.84, 9.81], "O45": [8.55, 10.0, 6.76], "Re110": [10.03, 10.39, 7.82]}}, {"charge": "0", "unpaired_electrons": 1, "carriers": "on or beside the defect", "lowest_of_the_charges_tried_at_fermi_levels": "above 1.86 eV and below 3.63 eV", "formation_energy_in_r2scan_ev": 5.27, "bonds_of_the_added_Re": "N at 1.89, O at 1.90, N at 1.94, N at 2.04, N at 2.60 Å", "atoms_with_most_spin": [{"atom": "Re110", "spin": 0.74}], "other_minima": [{"uncorrected_energy_over_this_in_hse06_ev": 0.4, "unpaired_electrons": 3}], "unpaired_electrons_tried_in_either_method": [1, 3], "starts": {"HSE06": 2, "r²SCAN": 11}, "largest_force_ev_per_angstrom": 0.022, "relaxed_positions_of_atoms_that_moved_over_0.15_angstrom": {"N16": [-0.02, 9.23, 6.6], "N22": [10.9, 1.23, 7.79], "N27": [10.62, 9.53, 9.46], "N34": [9.13, 0.82, 9.83], "O45": [8.51, 10.04, 6.74], "Re110": [9.98, 10.37, 7.89]}}, {"charge": "−1", "unpaired_electrons": 0, "carriers": "on or beside the defect", "lowest_of_the_charges_tried_at_fermi_levels": "above 3.63 eV", "formation_energy_in_r2scan_ev": 8.31, "correction_included_in_hse06_ev": 0.1, "bonds_of_the_added_Re": "O at 1.94, N at 1.96, N at 1.96, N at 2.14, N at 2.55 Å", "other_minima": [{"uncorrected_energy_over_this_in_hse06_ev": 0.24, "unpaired_electrons": 2}, {"uncorrected_energy_over_this_in_hse06_ev": 0.51, "unpaired_electrons": 4}], "unpaired_electrons_tried_in_either_method": [0, 2, 4], "starts": {"HSE06": 3, "r²SCAN": 15}, "largest_force_ev_per_angstrom": 0.036, "relaxed_positions_of_atoms_that_moved_over_0.15_angstrom": {"N16": [-0.09, 9.25, 6.51], "N21": [1.81, 7.7, 9.56], "N22": [10.92, 1.26, 7.79], "N27": [10.71, 9.48, 9.46], "N34": [9.1, 0.84, 9.84], "N35": [9.06, 7.75, 5.25], "O45": [8.42, 10.0, 6.79], "Si78": [0.09, 7.97, 9.42], "Si92": [1.48, 9.33, 5.99], "Re110": [9.93, 10.42, 7.93]}}]}